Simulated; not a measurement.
{"material": "amorphous Nb₄₅Hf₄₄Ta₁₁ oxide", "nominal_atomic_percent": {"Hf": 13.41, "Nb": 13.72, "O": 69.51, "Ta": 3.35}, "how_its_cells_were_made": "The learned potential PET-MAD-S 1.6 cooled 6 melts of about 100 atoms (starting temperature 3900 to 4500 K) at 86 to 98 K/ps, with its pressure corrected to DFT's, to 45% of their starting temperature, and then to 300 K in a few ps. VASP, in r²SCAN+rVV10 without spin, then relaxed each glass's atoms and volume at 0 K. Springs kept the hot anions from pairing. So fast a quench leaves more disorder than a real glass has, and the composition may really crystallise or unmix.", "cell": "Number 2 of 6. One cell's values scatter about the glass's.", "atoms_in_the_cell": {"Hf": 14, "Nb": 13, "O": 68, "Ta": 3}, "structure": {"method": "A learned potential's quench, last relaxed in r²SCAN+rVV10 by our DFT code.", "cubic_cell_side_angstrom": 10.855, "positions_angstrom": {"Hf": [[9.3, 6.51, 7.1], [3.71, 5.01, 7.39], [2.34, 10.07, 4.56], [10.14, 5.28, 4.0], [3.69, 8.69, 1.81], [7.53, 9.26, 7.51], [1.3, 9.4, 10.31], [10.34, 2.06, 4.98], [7.09, 9.18, 2.54], [10.22, 8.42, 4.6], [4.53, 7.62, 5.02], [4.74, 1.01, 2.51], [0.52, 6.61, 1.22], [3.71, 6.19, 10.46]], "Nb": [[6.5, 5.28, 5.69], [10.1, 1.09, 8.63], [10.53, 3.49, 0.71], [6.96, 2.2, 6.44], [4.97, 10.0, 10.11], [4.29, 2.39, 10.0], [2.47, 3.26, 4.41], [7.74, 1.25, 0.58], [6.78, 4.47, 8.88], [1.73, 7.79, 7.22], [4.26, 4.79, 2.35], [0.68, 0.48, 2.33], [0.8, 5.08, 8.87]], "O": [[0.69, 0.18, 9.2], [0.62, 3.81, 4.82], [5.37, 8.3, 3.2], [6.82, 0.17, 6.87], [10.65, 1.78, 6.99], [7.58, 5.44, 10.22], [3.34, 3.5, 8.87], [5.26, 10.11, 1.38], [8.74, 3.04, 1.38], [3.4, 3.64, 5.87], [9.29, 1.75, 10.32], [8.43, 1.57, 5.56], [8.51, 8.75, 3.73], [6.08, 2.98, 10.04], [3.88, 6.54, 1.74], [6.56, 0.35, 10.35], [1.92, 8.03, 0.94], [9.05, 8.45, 6.38], [4.54, 8.04, 10.74], [9.94, 5.53, 0.12], [3.09, 10.04, 10.82], [6.09, 4.54, 2.15], [3.99, 2.86, 3.13], [2.94, 8.32, 3.77], [2.74, 6.35, 8.65], [0.27, 7.07, 8.18], [5.74, 3.97, 7.03], [2.61, 10.59, 2.46], [0.84, 2.24, 1.45], [5.91, 9.15, 8.77], [3.97, 0.45, 4.32], [1.51, 1.42, 4.39], [9.19, 3.44, 4.07], [6.24, 8.77, 5.85], [6.77, 3.54, 4.76], [8.35, 5.77, 5.3], [10.7, 6.56, 5.56], [1.69, 5.6, 10.71], [6.33, 10.79, 3.79], [0.2, 10.43, 0.86], [5.33, 5.81, 4.24], [8.93, 10.58, 8.3], [7.63, 7.95, 0.91], [7.41, 5.73, 7.53], [7.76, 2.88, 8.03], [8.45, 5.37, 2.7], [6.58, 1.97, 2.03], [8.2, 10.67, 1.52], [2.27, 8.92, 8.54], [1.58, 4.59, 7.35], [2.63, 4.9, 3.48], [8.42, 7.72, 8.82], [3.84, 9.47, 5.94], [9.88, 4.94, 8.21], [0.22, 4.68, 2.14], [0.4, 3.38, 9.82], [3.96, 4.31, 0.57], [10.66, 7.08, 3.07], [4.35, 0.72, 9.1], [5.17, 6.39, 6.61], [2.86, 6.75, 6.09], [5.21, 1.6, 6.03], [10.02, 1.06, 3.24], [10.41, 7.96, 10.82], [1.05, 9.07, 5.99], [0.48, 9.81, 3.68], [3.9, 1.65, 0.79], [5.09, 5.4, 9.12]], "Ta": [[7.65, 3.73, 2.87], [8.67, 7.06, 10.55], [5.44, 10.59, 5.47]]}}, "density": {"method": "The volume that VASP's r²SCAN+rVV10 gave after the learned potential's quench.", "known_error": "It was 4% from the measured density (root mean square) in 45 oxide glasses and dense films.", "g_per_cm3": 6.93}, "thermal_conductivity": {"method": "Calculated by the harmonic theory of Allen and Feldman, in r²SCAN+rVV10 without spin, by our plane-wave PAW DFT code. That relaxed the cell's atoms again at its volume, to 0.003 eV/Å, and found its force constants by perturbation theory, at 500 eV and Γ. They were interpolated to 4×4×4 wavevectors, with the long-ranged forces of the Born charges. A mode's diffusivity sums its couplings to the others by the heat flux, and we gave that sum's delta function a Gaussian's standard deviation of 1.2 meV, which is four spacings of the lower half of the modes. The modes have Bose–Einstein statistics, and the structure is frozen at every temperature. Anharmonicity, the long free paths of sound waves, any electrons' heat and a film's interfaces are left out.", "known_error": "It usually reads low, and it failed its check on films. For about 55 bulk oxide glasses at room temperature, it gave a median 0.8 of the measured value, and 0.65 to 1.1 for eight in ten. About a quarter of those were measured as diffusivities, which we multiplied by our own heat capacities. For 19 oxide and nitride films the median was 0.8 too, but that range was 0.5 to 1.6, and it predicted the changes between one laboratory's films no better than assuming none. In–Zn and In–Ga–Zn oxides read 0.45 to 0.75, and no oxide of Hf or Zr could be checked. Other temperatures are nearly unchecked, and the cold values can be much lower still, as Si₃N₄'s was at 100 K.", "cautions": ["Some of these results are doubtful; see the notes after them."], "at_300_k_w_per_m_k": 0.766, "along_x_y_and_z_at_300_k_w_per_m_k": [0.761, 0.761, 0.776], "by_temperature_w_per_m_k": {"100 K": 0.377, "150 K": 0.519, "200 K": 0.627, "250 K": 0.707, "300 K": 0.766, "400 K": 0.842, "500 K": 0.886, "600 K": 0.912}, "notes_on_the_results": {"cautions": ["In this cell, some interpolated modes away from Γ are imaginary, and are left out."]}}, "dielectric_response": {"method": "Perturbation theory in r²SCAN+rVV10 by our DFT code, on a shifted 2×2×2 mesh, with the ions' part from the harmonic modes at Γ. One soft mode can dominate that part in a cell.", "known_error": "These weren't themselves checked against measurements. In 356 oxide cells both constants were a median 2% above those of a method in VASP, whose static constant erred by about 25% against measured oxides. That one was 1.6 to 1.8 times too high for five of nine films with much La or Zr, and only 0.4 to 0.6 of the four highest measured constants, those of Nb₂O₅, SrTa₂O₆, LaLuO₃ and a bismuth borate.", "electronic_dielectric_constant": 4.52, "static_dielectric_constant": 18.3, "mean_born_charges_e": {"Hf": 5.32, "Nb": 5.75, "O": -2.44, "Ta": 5.67}}, "run_times": ["r²SCAN+rVV10 relaxation, perturbation theory with a field and Allen–Feldman sums in our DFT code (98 atoms): 684 s on 16 vCPUs (AMD EPYC)."]}